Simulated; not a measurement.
{"formula": "LaAgSi2", "space_group": "Cmcm", "property": "relaxed structure and formation energy", "method": {"name": "r²SCAN", "program": "dft", "known_error": "On alloys and other crystals with few anions or none in our tests, it missed measured formation enthalpies by 0.05 eV per atom and volumes by 1.5% on average. Its competing phases and elements may have used one too. Put on one zero, their energies agreed within 0.13 meV per atom in nine of ten, but about one magnetic run in fifty ended in another state."}, "notes": ["A learned potential took the relaxation's first steps, and DFT finished it. No distortion of lower symmetry was looked for, except any that an order of spins or orbitals brings, so the crystal may be unstable against one.", "The hull is built from a list of measured and predicted phases of these elements, in the same method. Most of those were relaxed by a learned potential and then loosely by DFT, which in a few left the potential's cell as it was.", "In our tests the cohesive energies of 22 transition metals missed by 0.4 eV per atom on average, and a compound carries its elements' errors in proportion.", "The states at the Fermi level are averaged over about 0.1 eV.", "A label such as Si1 counts that element's sites, in the structure's order.", "The formation energy is relative to double hcp La, fcc Ag and diamond Si.", "Our list of phases has no other structure of this formula, so none was compared.", "The relaxed crystal is itself among the listed phases, one from the Materials Project."], "structure": {"cell": {"a": 4.354, "b": 17.527, "c": 4.292}, "sites": [["La", "4c", 0, 0.099, 0.25], ["Ag", "4c", 0, 0.7521, 0.25], ["Si", "4c", 0, 0.3342, 0.25], ["Si", "4c", 0, 0.4675, 0.25]], "relaxed_in": "r²SCAN", "before_relaxation": {"source": "a calculated one from the Materials Project", "space_group": "Cmcm", "cell": {"a": 4.353, "b": 17.474, "c": 4.298}, "sites": [["La", "4c", 0, 0.0988, 0.25], ["Ag", "4c", 0, 0.7522, 0.25], ["Si", "4c", 0, 0.3342, 0.25], ["Si", "4c", 0, 0.468, 0.25]]}}, "values": {"formation_energy_eV_per_atom": -0.581, "energy_above_hull_meV_per_atom": 0, "cohesive_energy_eV_per_atom": 4.62, "band_gap_eV": 0.0, "states_at_fermi_level_per_eV_per_atom": 0.26, "unenhanced_sommerfeld_coefficient_mJ_per_K2_per_mol_of_atoms": 0.62, "density_g_per_cm3": 6.14, "volume_Å3_per_atom": 20.47, "magnetic_order": "none", "dimensions_of_bonding": 3, "is_polar": false, "nearest_neighbours_Å": {"Si–Si": 2.34, "Ag–Si": 2.61, "La–Si": 3.17}, "neighbours": {"La": "10 Si (2 at 3.17 and 8 at 3.27 Å) and 4 Ag (2 at 3.38 and 2 at 3.46 Å)", "Ag": "4 Si (2 at 2.61 and 2 at 2.63 Å), 4 Ag at 3.06 Å and 4 La (2 at 3.38 and 2 at 3.46 Å)", "Si1": "1 Si at 2.34 Å, 4 Ag (2 at 2.61 and 2 at 2.63 Å) and 4 La at 3.27 Å", "Si2": "3 Si (1 at 2.34 and 2 at 2.43 Å) and 6 La (2 at 3.17 and 4 at 3.27 Å)"}, "lowest_mixture_of_other_formulas": [{"formula": "La2AgSi3", "space_group": "Fmmm", "share_of_atoms": 0.5, "formation_energy_eV_per_atom": -0.743, "structure_is_from": "OQMD"}, {"formula": "LaAg2Si2", "space_group": "I4/mmm", "share_of_atoms": 0.417, "formation_energy_eV_per_atom": -0.491, "structure_is_from": "the Materials Project"}, {"formula": "Si", "share_of_atoms": 0.083}], "energy_above_that_mixture_meV_per_atom": -5}, "notes_on_the_results": {"notes": ["No lower state came from starting with parallel spins.", "Its electrons could fill whole bands, but these overlap the next by at least 0.92 eV."]}, "run_times": {"relaxation_and_ground_state": ["r²SCAN single point, 5 runs (8 atoms): from 7 s (64 k-points, spin-polarised) to 29 s (196 k-points, spin-polarised, light settings) on 4 vCPUs, summing to 68 s.", "r²SCAN relaxation (8 atoms, 280 k-points, 5 steps): 5 s on 16 vCPUs (AMD EPYC).", "r²SCAN single point with band energies (8 atoms, 270 k-points, bands at 238 k-points): 12 s on 4 vCPUs (AMD EPYC 9R45).", "Together these used 6.7 vCPU-minutes."]}}